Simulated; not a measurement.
{"series": "recombinative desorption, as the cover of the other sites changes (reaction: I* + H* → HI(g); crystal: Si; face: (001)-2×1; at facing atoms of two dimer rows (Si–I and Ge–H))", "what_changes": "the cover of the other sites", "about": "These values are gathered from the members' own records, and the series may have further members that aren't given here. A pair of members is compared in the methods that have both. The methods disagree on it if two put it in opposite orders, each by more than any stated margin, and it's otherwise too close to tell if one is within that margin. Signs are counted likewise. A percentage is null where the mean size is within the margin. Agreement between methods doesn't show that they're right.", "quantities": [{"quantity": "the reaction energy, in eV", "methods_and_checks": ["Plane-wave PAW DFT on slabs in the DFT code, with no zero-point terms. A learned potential proposed the structures, r²SCAN+rVV10 converged them, and any other method is a single point on those. This sort of step missed our check against measurements. Against 6 measured barriers to the desorption of H₂ from Si, Ge and diamond, and of HCl and HBr from Ge, with zero-point terms added and the lowest of our mechanisms for each, r²SCAN+rVV10 was off by 0.33 eV on average (15% of their mean size), and too high in 4. On the same structures the error was 0.34 eV (15%) in HSE06-D3(BJ), 0.43 eV (19%) in rev-vdW-DF2, 0.49 eV (21%) in RPBE. Of 8 differences over 0.3 eV between those cases, r²SCAN+rVV10 had the right sign in 8, and was off by 0.63 eV (39%) on average. Most of the references rest on desorption peaks with an assumed prefactor, and are uncertain by about 15%. The largest misses, on diamond, are each for one mechanism. RPBE has no dispersion term, so can put a state that dispersion binds, as it does a large adsorbed molecule, far too high. The methods' agreement is therefore also counted without it."], "members": [{"member": "H", "note": "Its own record lists a doubt.", "r²SCAN+rVV10": 3.02, "HSE06-D3(BJ)": 3.14, "rev-vdW-DF2": 2.93, "RPBE": 2.49}, {"member": "none", "note": "Its own record lists a doubt.", "r²SCAN+rVV10": 2.4, "HSE06-D3(BJ)": 2.4, "rev-vdW-DF2": 1.88, "RPBE": 1.47}], "agreement": {"margin": 0.03, "all methods but RPBE": {"on_each_member's_sign": {"agree": 2, "disagree": 0}, "on_each_pair's_order": {"agree": 1, "disagree": 0}}, "all methods": {"on_each_member's_sign": {"agree": 2, "disagree": 0}, "on_each_pair's_order": {"agree": 1, "disagree": 0}}, "HSE06-D3(BJ) against r²SCAN+rVV10": {"on_each_member's_sign": {"agree": 2, "disagree": 0}, "on_each_pair's_order": {"agree": 1, "disagree": 0}, "mean_difference": 0.06, "mean_absolute_difference_as_percent_of_the_mean_size": 2.2, "mean_absolute_difference_in_changes_between_members_as_percent_of_their_mean_size": 19.4}, "rev-vdW-DF2 against r²SCAN+rVV10": {"on_each_member's_sign": {"agree": 2, "disagree": 0}, "on_each_pair's_order": {"agree": 1, "disagree": 0}, "mean_difference": -0.305, "mean_absolute_difference_as_percent_of_the_mean_size": 11.3, "mean_absolute_difference_in_changes_between_members_as_percent_of_their_mean_size": 69.4}, "RPBE against r²SCAN+rVV10": {"on_each_member's_sign": {"agree": 2, "disagree": 0}, "on_each_pair's_order": {"agree": 1, "disagree": 0}, "mean_difference": -0.73, "mean_absolute_difference_as_percent_of_the_mean_size": 26.9, "mean_absolute_difference_in_changes_between_members_as_percent_of_their_mean_size": 64.5}}}]}